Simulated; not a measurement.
{"formula": "CuCo(PO4)2", "space_group": "P2_1/m", "property": "surface energy and band edges", "of": {"face": "(1 0 -1)", "termination": "3 O, with Co at 0.56 Å beneath it as cut"}, "method": {"name": "r²SCAN on a slab, with HSE06 for the band edges that are marked so", "program": "dft", "known_error": "Magnets with a gap are untested, and on ten faces of other crystals ionisation energies were on average 0.8 eV too low in r²SCAN and 0.4 eV off in HSE06, and up to 1.7 and 1.1 too low."}, "notes": ["The slab was started in the crystal's magnetic order, and no other was tried at the face.", "The moments are sizes, for each element's outermost atoms, however deep those lie. Each is within a sphere whose radius is about 0.4 of its atom's shortest bond, so a change in that bond at the face changes the value by that alone.", "The cut breaks 3.2 Co–O (1.99 Å) bonds per nm², for the two new faces together.", "The slab's atoms weren't shaken in DFT, so any distortion that orders the orbitals at the face may have been missed. In our tests with a U on six faces whose ions have a choice of orbitals, shaking lowered two surface energies, by 12 and 23%.", "The slab is bare and stoichiometric. A learned potential (PET-OMat) chose its cut and starting positions, from which r²SCAN relaxed it, with its middle held. A reconstruction may have been missed.", "The remaining notes are on the crystal's structure and ground state.", "r²SCAN binds monovalent Cu in oxides too weakly against divalent Cu and the metal, by about 0.1 eV for each Cu atom in our test against measurement. So it makes Cu₂O unstable against CuO and Cu, though the real one is stable.", "r²SCAN can choose the wrong magnetic order, or give one to a crystal that really has none."], "caution": "Some of these results are doubtful; see the notes after them.", "structure": {"cell": {"a": 4.881, "b": 5.857, "c": 9.987, "beta": 95.59}, "sites": [["Cu", "2e", 0.1432, 0.25, 0.1932], ["Co", "2e", 0.4425, 0.25, 0.7059], ["P", "2e", 0.6057, 0.25, 0.4009], ["P", "2e", 0.9508, 0.25, 0.892], ["O", "2e", 0.2511, 0.25, 0.8729], ["O", "2e", 0.289, 0.25, 0.3664], ["O", "2e", 0.6573, 0.25, 0.5532], ["O", "2e", 0.9031, 0.25, 0.0419], ["O", "4f", 0.2258, 0.5552, 0.1811], ["O", "4f", 0.2712, 0.5364, 0.6618]], "relaxed_in": "r²SCAN", "starting_structure": "a calculated one from the Alexandria database", "slab": {"atoms": 240, "thickness_A": 22.7, "surface_cell": {"a": 11.71, "b": 12.18, "gamma": 118.7}}}, "values": {"surface_energy_J_per_m2": 0.32, "ionisation_energy_eV": 8.16, "electron_affinity_eV": 8.01, "ionisation_energy_hse06_eV": 9.23, "electron_affinity_hse06_eV": 7.92, "gap_at_face_eV": 0.15, "tensile_surface_stress_averaged_over_directions_N_per_m": 0.3, "outer_atoms_move_out_from_slab_middle_A": {"O": {"least": -0.07, "greatest": 0.07}}, "moment_within_spheres_of_topmost_atoms_μB": {"Co": 2.82}, "their_moment_within_spheres_in_the_crystal_μB": {"Co": 2.92}}, "ground_state": {"method": "r²SCAN", "program": "dft", "energy_above_hull_meV_per_atom": 68, "magnetic_order": "antiferromagnetic"}, "notes_on_the_results": {"notes": ["In r²SCAN+U (U = 2.3 eV on Co) the crystal has a gap of 0.38 eV. Here it's relaxed and cut without the U, which our slabs keep only for closed shells, or for magnets with a clear gap. The slab's d or f electrons may still have settled in other orbitals than the crystal's, which isn't checked directly.", "The remaining notes are on the crystal's structure and ground state.", "Without a U, the gap in r²SCAN of a compound with moments on an open d shell can be several times too narrow."]}, "run_times": {"this_property": ["The learned potential PET-OMat, first guess at the structure, which DFT may not use (48 atoms): 10 s on 4 vCPUs (Intel Xeon).", "The learned potential PET-OMat, screening and relaxations of candidate slabs, 4 runs: from 3.7 min (at most 96 atoms, 1 face) to 19 min (at most 200 atoms, 9 faces) on 16 vCPUs (AMD EPYC), summing to 33 min.", "r²SCAN relaxation in a fixed cell, 6 runs (spin-polarised, cell with vacuum): from 1.9 min (96 atoms, 9 k-points, 7 steps) to 7.7 min (240 atoms, 4 k-points, 7 steps) on 16 vCPUs, summing to 34 min.", "r²SCAN single point, 12 runs (spin-polarised): from 46 s (96 atoms, 9 k-points, cell with vacuum) to 11 min (240 atoms, 9 k-points, cell with vacuum) on 16 vCPUs, summing to 42 min.", "r²SCAN single point with band energies, 5 runs (spin-polarised): from 25 s (48 atoms, 18 k-points, bands at 1 k-point) to 19 min (240 atoms, 9 k-points, bands at 14 k-points, cell with vacuum) on 16 vCPUs (Intel Xeon), summing to 39 min.", "HSE06 single point with band energies (48 atoms, 18 k-points, bands at 3 k-points, spin-polarised): 2.0 min on 32 vCPUs (Intel Xeon).", "HSE06 single point, 3 runs (spin-polarised, cell with vacuum): from 6.5 min (96 atoms, 4 k-points) to 31 min (96 atoms, 9 k-points) on 16 vCPUs, summing to 56 min.", "Together these used 56 vCPU-hours.", "These runs were for 3 cuts of its faces together."]}}